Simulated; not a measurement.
{"what": "The least recoil energy that knocks F off a surface, as in sputtering and in the ion step of plasma atomic layer etching", "surface": "a rearranged form of fluorinated wurtzite ZnO(10-10), with F", "kick": "It's given to the F atom, 25° from the outward normal, towards one azimuth that was drawn at random from those with no atom straight ahead.", "series": "Other records change the material, its ending, the modifier, its coverage, the kicked atoms or the angle.", "method": "Born–Oppenheimer molecular dynamics in plane-wave PAW DFT, with r²SCAN in VASP, a cutoff of 400 eV and no dipole correction. It has Γ alone, Gaussian smearing of 0.08 eV, whose free energy it follows, and the PAW files F, O and Zn.", "search": "The kicked atoms are given one common velocity, and the rest start still, at 0 K. Velocity Verlet moves them on VASP's forces, with no thermostat and a time step that keeps each move under about 0.1 Å. As bonds stretch, the electrons are solved again from spin-polarised starts, and a lower state is taken. A trial near the threshold then goes back to about where that state became the lower. The energy that it still gains is added to the outward motion of the kicked atoms and their ligands. A trial ends once the leading atom has turned back, or has come clear, with whatever it carries, by 2.5 Å more than the covalent radii's sum and at least 4 Å, or by 0.8 Å less once it's over the whole slab and pulled by under 0.2 eV/Å. One that does neither in 1.6 ps or 700 steps, or that nears the slab's next image, counts as not leaving. One that is clear counts as leaving if it has energy to spare. That is its kinetic energy along the normal, less the binding that remains and the numerical drift of the total energy, of which a hot molecule, or one with atoms that weren't kicked, is charged only its rise's share. The binding comes from the slab and the fragment calculated apart, each neutral and as it stands. Kicks are tried until one that takes it off and one that doesn't lie within 6%. That assumes that a stronger kick never does less, which can fail where the atom runs into others or can take them with it. Where that seemed likely, a weaker kick was tried too.", "limits": "This is one site and one direction, and counts only the first flight. What leaves is taken to be neutral, and the electrons stay in their lowest state that was found. Their total spin is free to change, which a real flight may be too quick for, and would then cost more. There are no vibrations, which would spread the threshold, and no spin–orbit coupling, which would lower it for a heavy open-shell atom. It isn't the ion energy at which sputtering begins, since an ion passes on only part of its energy, and that has to be turned outwards.", "check_against_measurements": "Three thresholds in r²SCAN were checked against electron-beam damage. A threshold's largest part is the energy to free an atom, which was checked by 24 elements' cohesive energies, without zero-point or spin–orbit terms. In r²SCAN those are a mean of 0.36 eV (6%) off, and the differences between elements 0.51 eV (25%), of which 94% have the right sign. The three thresholds meet the marks that were set beforehand, and those differences miss theirs, of 20%. Neither check has a surface of this sort, so it's unchecked.", "slab": "Zn₆₄F₃₂O₄₈, over 134 Å². The slab was cut from the bulk crystal, with 4 bilayers, of which the lowest 2 are held. Some of the top layer's O were each exchanged for two F, at places that were sought with the learned potential PET-MAD and ranked in r²SCAN+rVV10. That layer is an oxyfluoride, with about a quarter of the F below the surface. Its back has the same ending, which is held too. All that, and any count in its name, describes the surface as it was first made. A further search with nothing added, on learned potentials and then in DFT, found a rearranged form, which is the start here. Its energy against the first, in eV a cell, is -0.33 in r²SCAN+rVV10, +0.17 in RPBE and -0.14 in rev-vdW-DF2. Back bonds broken: 8 Zn–F and 6 Zn–O. New ones: 7 Zn–O and 8 Zn–F. A real surface needn't have this form. Its lattice is r²SCAN+rVV10's, from our DFT code. Its free atoms were relaxed in r²SCAN in VASP, to a largest force of 0.04 eV/Å.", "threshold_in_r²SCAN": {"eV": 6.52, "between_eV": [6.312, 6.659], "found": "where the spare energy vanishes, by interpolation", "the_F_leaves_just_above_it_as": "F", "ratio_to_the_frozen_removal_energy": 1.17, "note": "After a kick of 6.312 eV, F comes clear, but too slowly along the normal to get away. It then still has 0.6 eV of sideways motion, and wasn't followed further, so it might bounce off, and a kick under this threshold remove it in the end."}, "the_kicked_atoms": {"about": "In r²SCAN, before the kick. Bonds are judged by distance, up to 1.25 times the covalent radii's sum, but none is counted between a compound's cations, and only one for an H on a non-metal. Bader's charges scatter by about 0.1 e between like atoms.", "kicked_mass_Da": 19.0, "depth_of_the_F_under_the_highest_atom_Å": 0.0, "bonds_to_the_rest_Å": {"F–Zn": [1.94, 1.95]}, "Bader_charges_e": {"the_kicked_F": -0.74, "mean_of_the_atoms_that_hold_it": {"Zn": 1.42}}, "the_slab's_gap_on_these_k_points_eV": 1.81}, "frozen_removal_energy": {"about": "The energy to take the kicked atoms far away with every atom frozen, theirs and the slab's, as single points on the r²SCAN structure. The slab and the free atoms are each neutral, and each the lowest that a few starting spins led to. The other methods start from r²SCAN's electronic states, and only rVV10 has long-range dispersion. Nothing relaxes, so it's more than a desorption energy.", "eV": {"r²SCAN": 5.56, "r²SCAN+rVV10": 5.59, "PBEsol": 5.54, "RPBE": 4.99, "HSE06": 5.47}, "the_methods": "agree that it costs energy", "spread_eV": 0.61, "spread_%_of_r²SCAN's": 11.0, "moments_in_r²SCAN_μB": {"free F": 1, "the slab that is left": 0.99}}, "trials_in_r²SCAN": [{"kick_eV": 6.312, "outcome": "F comes clear, but would fall back", "after_fs": 84, "steps_calculated": 44, "highest_rise_Å": 3.06, "kinetic_energy_along_the_normal_eV": 0.42, "binding_that_remains_eV": 0.59, "spare_eV": -0.17, "gained_by_changes_of_spin_state_eV": 0.02, "drift_of_the_total_energy_%_of_the_kick": 0.0}, {"kick_eV": 6.659, "outcome": "F leaves", "after_fs": 74, "steps_calculated": 43, "highest_rise_Å": 3.09, "kinetic_energy_along_the_normal_eV": 0.69, "binding_that_remains_eV": 0.6, "spare_eV": 0.11, "gained_by_changes_of_spin_state_eV": 0.02, "drift_of_the_total_energy_%_of_the_kick": -0.3}, {"kick_eV": 7.242, "outcome": "F leaves", "after_fs": 69, "steps_calculated": 44, "highest_rise_Å": 3.25, "kinetic_energy_along_the_normal_eV": 1.12, "binding_that_remains_eV": 0.58, "spare_eV": 0.59, "gained_by_changes_of_spin_state_eV": 0.02, "drift_of_the_total_energy_%_of_the_kick": -0.6}, {"kick_eV": 8.918, "outcome": "F leaves", "after_fs": 52, "steps_calculated": 42, "highest_rise_Å": 3.23, "kinetic_energy_along_the_normal_eV": 2.51, "binding_that_remains_eV": 0.62, "spare_eV": 1.93, "gained_by_changes_of_spin_state_eV": 0.02, "drift_of_the_total_energy_%_of_the_kick": -0.4}], "the_slowest_flight_that_left": {"about": "In r²SCAN, after the kick of 6.659 eV. The rise, the kinetic energy and the pull are along the normal, for the centre of mass of the kicked atoms with any ligands that hung on them, less any that have broken away. Their moment is that within the PAW spheres, which hold only part of it.", "columns": ["fs", "rise_Å", "kinetic_energy_eV", "the_cell's_potential_energy_eV", "pull_back_eV_per_Å", "moment_μB"], "rows": [[7.88, 0.57, 4.41, 1.15, 2.87, 0.0], [15.56, 1.03, 3.04, 2.53, 2.76, 0.0], [26.23, 1.56, 1.83, 3.72, 1.84, 0.0], [39.03, 2.05, 1.19, 4.4, 0.89, 0.35], [53.66, 2.52, 0.87, 4.72, 0.45, 0.46], [71.94, 3.03, 0.71, 4.83, 0.24, 0.54]], "hardest_pull_eV_per_Å": 2.98, "at_a_rise_of_Å": 0.8, "as_F_comes_clear": {"angle_from_the_normal_deg": 45, "kinetic_energy_of_its_sideways_motion_eV": 0.7, "kinetic_energy_of_the_slab_eV": 0.4, "largest_move_of_an_atom_of_the_slab_Å": 0.63}}, "least_energy_of_a_particle_that_could_give_the_kick": {"about": "By the kinematics of one elastic head-on collision, from the r²SCAN threshold. They hold only for one direct hit from behind the atom, as by an electron that has crossed a thin foil, and aren't thresholds for a plasma's ions.", "an_ion_eV": {"He": 11.3, "Ne": 6.53, "Ar": 7.47, "Kr": 10.8, "Xe": 14.8}, "an_electron_keV": 53.7}, "tests_of_the_method": {"The frozen removal energy in r²SCAN on a shifted 2×2 mesh": {"eV": 5.73, "difference_eV": 0.17, "difference_%": 3.0}}, "structure": {"about": "In Å, with atoms counted from 0.", "cell": [[12.903, 0.0, 0.0], [0.0, 10.392, 0.0], [0.0, 0.0, 26.8]], "symbols": ["F", "F", "F", "F", "F", "F", "F", "F", "Zn", "Zn", "Zn", "Zn", "Zn", "Zn", "Zn", "Zn", "O", "O", "O", "O", "F", "F", "F", "F", "O", "O", "O", "O", "Zn", "Zn", "Zn", "Zn", "Zn", "Zn", "Zn", "Zn", "F", "F", "F", "F", "Zn", "Zn", "Zn", "Zn", "O", "O", "O", "O", "O", "O", "O", "O", "Zn", "Zn", "Zn", "Zn", "Zn", "Zn", "Zn", "Zn", "Zn", "Zn", "Zn", "Zn", "O", "O", "O", "O", "O", "O", "O", "O", "O", "O", "O", "O", "O", "O", "O", "O", "Zn", "Zn", "Zn", "Zn", "Zn", "Zn", "Zn", "Zn", "Zn", "Zn", "Zn", "Zn", "O", "O", "O", "O", "O", "O", "O", "O", "Zn", "Zn", "Zn", "Zn", "F", "F", "F", "Zn", "Zn", "Zn", "Zn", "Zn", "Zn", "Zn", "Zn", "O", "O", "Zn", "Zn", "Zn", "Zn", "Zn", "Zn", "Zn", "Zn", "O", "F", "F", "F", "F", "F", "F", "O", "F", "O", "F", "O", "F", "F", "F", "O", "F", "F", "O"], "positions": [[0.228, 5.084, 2.0], [0.231, 10.291, 2.0], [6.679, 10.28, 2.001], [6.679, 5.086, 2.002], [3.348, 4.795, 2.56], [3.35, 9.99, 2.565], [9.8, 4.792, 2.568], [9.803, 9.985, 2.575], [11.598, 0.092, 3.164], [5.142, 5.278, 3.165], [5.143, 0.086, 3.165], [11.596, 5.282, 3.166], [1.609, 5.006, 3.352], [1.609, 10.204, 3.354], [8.059, 5.004, 3.354], [8.057, 10.197, 3.355], [4.894, 1.881, 3.752], [11.345, 1.885, 3.753], [4.891, 7.072, 3.755], [11.343, 7.074, 3.755], [8.106, 1.809, 3.923], [8.105, 7.008, 3.924], [1.655, 7.01, 3.924], [1.657, 1.815, 3.924], [0.065, 9.74, 4.562], [6.515, 4.541, 4.564], [6.512, 9.736, 4.564], [0.067, 4.546, 4.565], [12.815, 7.821, 4.645], [6.362, 7.818, 4.645], [6.365, 2.623, 4.646], [12.816, 2.628, 4.646], [3.392, 7.582, 4.68], [9.842, 7.583, 4.68], [9.843, 2.387, 4.68], [3.394, 2.386, 4.68], [2.96, 4.326, 4.984], [2.952, 9.521, 4.988], [9.396, 4.321, 4.989], [9.393, 9.515, 4.994], [0.011, 10.362, 6.412], [6.464, 5.165, 6.413], [6.462, 10.361, 6.413], [0.012, 5.168, 6.414], [0.014, 1.943, 6.505], [0.015, 7.14, 6.506], [6.466, 7.138, 6.506], [6.466, 1.941, 6.506], [9.68, 1.92, 6.573], [3.229, 1.921, 6.574], [3.228, 7.118, 6.574], [9.68, 7.115, 6.574], [3.212, 5.186, 6.766], [9.664, 5.185, 6.766], [3.213, 10.382, 6.767], [9.664, 10.382, 6.767], [1.595, 2.583, 7.441], [8.047, 7.78, 7.441], [8.046, 2.583, 7.441], [1.595, 7.781, 7.441], [11.326, 7.766, 7.447], [4.876, 7.765, 7.447], [4.875, 2.57, 7.447], [11.327, 2.569, 7.447], [11.336, 4.541, 7.481], [11.336, 9.738, 7.481], [4.884, 4.542, 7.481], [4.884, 9.737, 7.481], [1.552, 4.545, 7.519], [1.551, 9.742, 7.519], [8.002, 4.544, 7.52], [8.002, 9.741, 7.52], [8.008, 1.959, 9.364], [8.039, 7.165, 9.313], [1.623, 7.173, 9.37], [1.573, 1.948, 9.325], [4.833, 7.181, 9.369], [4.801, 1.895, 9.289], [11.303, 7.165, 9.316], [11.339, 1.948, 9.303], [11.297, 10.384, 9.358], [4.845, 10.299, 9.396], [11.309, 5.191, 9.338], [4.916, 5.208, 9.359], [1.61, 5.198, 9.371], [8.04, 5.191, 9.406], [7.971, 10.375, 9.393], [1.602, 10.371, 9.398], [9.668, 7.86, 10.129], [3.227, 7.73, 10.398], [9.679, 2.581, 10.117], [3.215, 2.616, 10.139], [9.698, 4.523, 10.24], [3.25, 4.572, 10.286], [3.206, 9.713, 10.325], [9.653, 9.807, 10.306], [6.437, 9.776, 10.42], [0.008, 4.47, 10.222], [6.452, 4.491, 10.318], [-0.023, 9.773, 10.357], [0.0, 2.496, 10.408], [6.466, 7.787, 10.373], [6.371, 2.56, 10.279], [-0.008, 7.793, 10.314], [9.629, 6.955, 11.88], [10.309, 1.947, 11.898], [2.822, 1.758, 11.928], [3.426, 10.256, 12.199], [9.684, 4.893, 12.175], [9.577, 10.438, 12.183], [3.419, 5.194, 12.159], [12.801, 0.087, 12.172], [6.444, -0.052, 12.373], [6.452, 5.029, 12.273], [12.879, 5.116, 12.012], [0.045, 2.0, 12.331], [-0.064, 7.07, 12.108], [7.99, 7.27, 13.503], [8.162, 2.787, 13.881], [1.507, 7.582, 13.177], [1.525, 2.472, 13.553], [11.564, 2.881, 13.633], [5.056, 7.717, 13.25], [4.854, 2.762, 13.759], [11.485, 6.854, 13.645], [6.536, 6.995, 12.115], [5.521, 1.858, 11.975], [6.4, 7.35, 14.666], [6.486, 2.164, 14.6], [7.961, 1.284, 12.43], [9.91, 2.291, 14.488], [8.158, 9.241, 12.957], [11.355, 4.801, 13.143], [11.207, 9.734, 12.991], [4.881, 9.634, 13.163], [3.181, 2.124, 14.456], [3.221, 7.162, 12.373], [13.156, 7.325, 14.639], [1.668, 4.439, 12.887], [9.734, 7.126, 14.387], [8.098, 4.497, 13.096], [1.579, 9.652, 12.957], [0.146, 2.753, 14.89], [4.837, 4.522, 13.15]], "held_atoms": [0, 1, 2, 3, 4, 5, 6, 7, 8, 9, 10, 11, 12, 13, 14, 15, 16, 17, 18, 19, 20, 21, 22, 23, 24, 25, 26, 27, 28, 29, 30, 31, 32, 33, 34, 35, 36, 37, 38, 39, 40, 41, 42, 43, 44, 45, 46, 47, 48, 49, 50, 51, 52, 53, 54, 55, 56, 57, 58, 59, 60, 61, 62, 63, 64, 65, 66, 67, 68, 69, 70, 71], "kicked_atoms": [142], "direction_of_the_kick": [0.408, 0.111, 0.906], "moves_of_over_0.2_Å_by_the_end_of_the_trial_at_6.659_eV": {"O 115": [0.02, -0.12, 0.61], "Zn 120": [0.08, 0.05, 0.25], "F 142": [2.17, 0.43, 3.09]}}, "run_times": ["r²SCAN relaxation in VASP (144 atoms): 1,001 s on 32 vCPUs (Intel Xeon).", "single point in VASP (r²SCAN), 8 runs (143 to 144 atoms): 192 to 1,204 s each on 32 vCPUs (AMD EPYC, Intel Xeon).", "single points of a free atom or molecule in VASP, in several spin states (r²SCAN) (1 atoms): 45 s on 16 vCPUs (AMD EPYC).", "a leg of a r²SCAN trajectory in VASP, 16 runs (144 atoms): 3,022 to 10,259 s each on 32 vCPUs (AMD EPYC, Intel Xeon).", "single points in VASP (r²SCAN, r²SCAN+rVV10, PBEsol, RPBE), 2 runs (143 to 144 atoms): 382 to 890 s each on 32 vCPUs (AMD EPYC).", "single points of a free atom or molecule in VASP, in several spin states (r²SCAN, r²SCAN+rVV10, PBEsol, RPBE) (1 atoms): 59 s on 16 vCPUs (AMD EPYC).", "r²SCAN single point in VASP, with Bader's charges by critic2 (144 atoms): 342 s on 32 vCPUs (AMD EPYC).", "single points in VASP (r²SCAN, HSE06), 2 runs (143 to 144 atoms): 1,824 to 3,410 s each on 32 vCPUs (AMD EPYC).", "single points of a free atom or molecule in VASP, in several spin states (r²SCAN, HSE06) (1 atoms): 47 s on 16 vCPUs (AMD EPYC)."]}